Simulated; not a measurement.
{"series": "Hf through openings in monolayer 1T-PtSe₂", "what_changes": "the opening", "about": "These values are gathered from the members' own records, and the series may have further members that aren't given here. A pair of members is compared in the methods that have both. The methods disagree on it if two put it in opposite orders, each by more than any stated margin, and it's otherwise too close to tell if one is within that margin. Signs are counted likewise. A percentage is null where the mean size is within the margin. Agreement between methods doesn't show that they're right.", "quantities": [{"quantity": "the barrier for one neutral atom to pass through, from where it lands on the upper face (0 where it falls into the opening; a low one can hide a deep trap, as it leaves out the energy to get away), in eV", "methods_and_checks": ["Plane-wave PAW DFT in our DFT code, on a neutral, free-standing sheet. r²SCAN+rVV10 (in TaS₂ and NbS₂, rev-vdW-DF2) relaxed the minima and paths, which the learned potential PET-MAD-S 1.6 proposed, and the other functionals are single points at its structures. The barriers are unchecked, as we found no measured one for a metal's passage through a known opening. Against related measurements, mostly on supported sheets or bulk crystals, r²SCAN+rVV10 missed two of our marks. Taking a top under the free atom's energy plus 0.3 eV as passable, it gave 4 of 5 reported outcomes (3 of them inferred with DFT's help), but not the only one that was blocked, Au at bilayer silica. For K on graphene it gave a binding 46% (0.46 eV) stronger, and a height just over 7% lower, than those on graphite, against marks of 25% and 7%. It met our marks on 6 bond lengths in graphene's holes (1.2% off on average; 4 are EXAFS fits of N-doped carbon powders) and on adatoms' sites and magnetism (5 of 6 right, but not Co's site). The search can miss a lower path or minimum. A second one, with other random starts and twice the effort, moved 5 of 58 random cases' barriers by over 0.1 eV: one down by 0.4 eV (53%), and four up by 8 to 14%. Another learned potential led DFT to a barrier over 0.1 eV lower in 2 of 27 (by 4 to 5%), and to such a deeper minimum in 1 of 28 (by 7% of its binding). Cells about twice as large moved 10 barriers by 0.05 eV on average (1.5% of their mean, but 45% of the smallest), and their binding energies by up to 7%, though the cases that depend most on the k-mesh weren't among them. In 4 cases VASP, on the same structures, differed by up to 0.02 eV in the barrier (at most 8%) and up to 0.13 eV in the binding energy (29% of that one)."], "members": [{"member": "no defect", "note": "In its deepest minimum the guest has taken the site of one Pt, which it has pushed 2.0 Å away. That minimum still counts, as that atom keeps at least half of its bonds. The finer k-mesh moved r²SCAN+rVV10's barrier from 1.23 to 1.50 eV, so it probably depends on the cell's size too.", "r²SCAN+rVV10": 1.5, "HSE06+rVV10": 1.63, "rev-vdW-DF2": 1.35, "RPBE": 1.49}, {"member": "one Pt vacancy", "note": "From above the atom relaxes as far as it does from below, so no barrier was found on the way in. What holds it back is the depth of its minimum. The finer k-mesh moved r²SCAN+rVV10's binding energy from 12.61 to 13.00 eV, so it probably depends on the cell's size too.", "r²SCAN+rVV10": 0.0}, {"member": "one Se vacancy in the upper face", "note": "On the way from below the atom meets a trap, out of which it has to climb about 1.0 eV in r²SCAN+rVV10, more than the barrier from that side. The finer k-mesh moved r²SCAN+rVV10's barrier from 3.30 to 3.63 eV, so it probably depends on the cell's size too.", "r²SCAN+rVV10": 3.63, "HSE06+rVV10": 3.81, "rev-vdW-DF2": 3.16, "RPBE": 2.93}, {"member": "two Se vacancies, one in each face and as close as they can be", "note": "A trap lies on the path, out of which the atom has to climb about 1.7 eV in r²SCAN+rVV10, more than the barrier from above. A negative barrier means that those single points put the top's structure under the landing's, so that they show no barrier at that structure. Another drop stopped at 1.27 Å, 0.13 eV higher in r²SCAN+rVV10 on Γ, and from there the atom first climbs 0.43 eV.", "r²SCAN+rVV10": 0.03, "HSE06+rVV10": 0.06, "rev-vdW-DF2": -0.07, "RPBE": -0.06}], "agreement": {"margin": 0.1, "all methods": {"on_each_member's_sign": {"agree": 2, "disagree": 0, "too_close_to_tell": 1}, "on_each_pair's_order": {"agree": 3, "disagree": 0}}, "HSE06+rVV10 against r²SCAN+rVV10": {"on_each_member's_sign": {"agree": 2, "disagree": 0, "too_close_to_tell": 1}, "on_each_pair's_order": {"agree": 3, "disagree": 0}, "mean_difference": 0.113, "mean_absolute_difference_as_percent_of_the_mean_size": 6.6, "mean_absolute_difference_in_changes_between_members_as_percent_of_their_mean_size": 4.2}, "rev-vdW-DF2 against r²SCAN+rVV10": {"on_each_member's_sign": {"agree": 2, "disagree": 0, "too_close_to_tell": 1}, "on_each_pair's_order": {"agree": 3, "disagree": 0}, "mean_difference": -0.24, "mean_absolute_difference_as_percent_of_the_mean_size": 14.0, "mean_absolute_difference_in_changes_between_members_as_percent_of_their_mean_size": 10.3}, "RPBE against r²SCAN+rVV10": {"on_each_member's_sign": {"agree": 2, "disagree": 0, "too_close_to_tell": 1}, "on_each_pair's_order": {"agree": 3, "disagree": 0}, "mean_difference": -0.267, "mean_absolute_difference_as_percent_of_the_mean_size": 15.5, "mean_absolute_difference_in_changes_between_members_as_percent_of_their_mean_size": 19.2}}}, {"quantity": "the atom's binding energy in the deepest minimum that was found at the opening with the sheet's atoms in their places, from the free atom (positive where it binds), in eV", "methods_and_checks": ["Plane-wave PAW DFT in our DFT code, on a neutral, free-standing sheet. r²SCAN+rVV10 (in TaS₂ and NbS₂, rev-vdW-DF2) relaxed the minima and paths, which the learned potential PET-MAD-S 1.6 proposed, and the other functionals are single points at its structures. The barriers are unchecked, as we found no measured one for a metal's passage through a known opening. Against related measurements, mostly on supported sheets or bulk crystals, r²SCAN+rVV10 missed two of our marks. Taking a top under the free atom's energy plus 0.3 eV as passable, it gave 4 of 5 reported outcomes (3 of them inferred with DFT's help), but not the only one that was blocked, Au at bilayer silica. For K on graphene it gave a binding 46% (0.46 eV) stronger, and a height just over 7% lower, than those on graphite, against marks of 25% and 7%. It met our marks on 6 bond lengths in graphene's holes (1.2% off on average; 4 are EXAFS fits of N-doped carbon powders) and on adatoms' sites and magnetism (5 of 6 right, but not Co's site). The search can miss a lower path or minimum. A second one, with other random starts and twice the effort, moved 5 of 58 random cases' barriers by over 0.1 eV: one down by 0.4 eV (53%), and four up by 8 to 14%. Another learned potential led DFT to a barrier over 0.1 eV lower in 2 of 27 (by 4 to 5%), and to such a deeper minimum in 1 of 28 (by 7% of its binding). Cells about twice as large moved 10 barriers by 0.05 eV on average (1.5% of their mean, but 45% of the smallest), and their binding energies by up to 7%, though the cases that depend most on the k-mesh weren't among them. In 4 cases VASP, on the same structures, differed by up to 0.02 eV in the barrier (at most 8%) and up to 0.13 eV in the binding energy (29% of that one)."], "members": [{"member": "no defect", "note": "In its deepest minimum the guest has taken the site of one Pt, which it has pushed 2.0 Å away. That minimum still counts, as that atom keeps at least half of its bonds. The finer k-mesh moved r²SCAN+rVV10's barrier from 1.23 to 1.50 eV, so it probably depends on the cell's size too.", "r²SCAN+rVV10": 7.87, "HSE06+rVV10": 7.85, "rev-vdW-DF2": 7.52, "RPBE": 6.9}, {"member": "one Pt vacancy", "note": "The finer k-mesh moved r²SCAN+rVV10's binding energy from 12.61 to 13.00 eV, so it probably depends on the cell's size too.", "r²SCAN+rVV10": 13.0, "HSE06+rVV10": 13.26, "rev-vdW-DF2": 11.9, "RPBE": 11.21}, {"member": "one Se vacancy in the upper face", "note": "In r²SCAN+rVV10 a minimum with an atom of the sheet out of its place lies 1.58 eV deeper. The finer k-mesh moved r²SCAN+rVV10's barrier from 3.30 to 3.63 eV, so it probably depends on the cell's size too.", "r²SCAN+rVV10": 7.89, "HSE06+rVV10": 7.99, "rev-vdW-DF2": 7.39, "RPBE": 6.44}, {"member": "two Se vacancies, one in each face and as close as they can be", "note": "In r²SCAN+rVV10 a minimum with an atom of the sheet out of its place lies 1.53 eV deeper. In its deepest minimum the guest has taken the site of one Pt, which it has pushed 2.1 Å away. That minimum still counts, as that atom keeps at least half of its bonds. Another drop stopped at 1.27 Å, 0.13 eV higher in r²SCAN+rVV10 on Γ, and from there the atom first climbs 0.43 eV.", "r²SCAN+rVV10": 8.53, "HSE06+rVV10": 8.52, "rev-vdW-DF2": 8.12, "RPBE": 7.44}], "agreement": {"margin": 0.1, "all methods": {"on_each_member's_sign": {"agree": 4, "disagree": 0}, "on_each_pair's_order": {"agree": 5, "disagree": 1}}, "HSE06+rVV10 against r²SCAN+rVV10": {"on_each_member's_sign": {"agree": 4, "disagree": 0}, "on_each_pair's_order": {"agree": 5, "disagree": 0, "too_close_to_tell": 1}, "mean_difference": 0.0825, "mean_absolute_difference_as_percent_of_the_mean_size": 1.0, "mean_absolute_difference_in_changes_between_members_as_percent_of_their_mean_size": 5.9}, "rev-vdW-DF2 against r²SCAN+rVV10": {"on_each_member's_sign": {"agree": 4, "disagree": 0}, "on_each_pair's_order": {"agree": 5, "disagree": 0, "too_close_to_tell": 1}, "mean_difference": -0.59, "mean_absolute_difference_as_percent_of_the_mean_size": 6.3, "mean_absolute_difference_in_changes_between_members_as_percent_of_their_mean_size": 14.6}, "RPBE against r²SCAN+rVV10": {"on_each_member's_sign": {"agree": 4, "disagree": 0}, "on_each_pair's_order": {"agree": 5, "disagree": 0, "too_close_to_tell": 1}, "mean_difference": -1.32, "mean_absolute_difference_as_percent_of_the_mean_size": 14.2, "mean_absolute_difference_in_changes_between_members_as_percent_of_their_mean_size": 17.6}}}]}